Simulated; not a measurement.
{"material": "amorphous In₃₈Al₂₉Sn₁₇Ga₁₆ oxide", "family": "amorphous oxide semiconductors", "design": {"base": "In", "second": "Sn", "second_percent": 17, "third": "Al", "third_percent": 29, "fourth": "Ga", "fourth_percent": 16}, "nominal_atomic_percent": {"Al": 11.22, "Ga": 6.19, "In": 14.7, "O": 61.32, "Sn": 6.58}, "method": "The learned potential PET-MAD-S 1.6 cooled 6 melts of about 100 atoms (starting temperature 3200 to 3800 K) at 70 to 83 K/ps, with its pressure corrected to DFT's, to 45% of their starting temperature, and then to 300 K in a few ps. r²SCAN+rVV10 then relaxed each glass's atoms and volume at 0 K. Springs kept the hot anions from pairing. So fast a quench leaves more disorder than a real glass has, and the composition may really crystallise or unmix. VASP then calculated the cells in r²SCAN+rVV10 at one k-point, without spin. A cell counts as relaxed if no force is over 0.15 eV/Å. A learned potential proposes how the ions follow a strain or a field, and directions in which it slides are pinned. That can leave one cell's modulus a fifth too high. The moduli are Voigt's averages, an upper bound. Neighbours are counted within 1.32 times the cation's usual distance to its three nearest anions, and their means are over the cations. The mean bond length averages each kind of bond's median. The formation energy is from the elements' crystals and molecules, whose runs had their own cutoff and k-meshes, with no correction. The electrons' responses are plain r²SCAN's. The spectrum is of independent electrons on a finer mesh, with the empty bands raised by HSE06's shift. Tauc's line is fitted where α is 30,000 to 200,000 per cm, and no gap is given where it ends well below the cells' lowest transitions. The index is at 633 nm, from ε∞ in a finite field, with that spectrum's dispersion.", "check_against_measurements": {"summary": "Against measurements on dense films and bulk glasses of oxides and oxynitrides, this method's mean error, and its root-mean-square error in a change, were: density 1% low and 5% (45 cases); Young's modulus 18% low and 21% (29 cases); index 1% high and 3% (34 cases); dielectric constant κ 3% low and 37% (76 cases); Tauc gap 13% low and 23% (31 cases, and 1 with no value). Over amorphous materials of all sorts, they were 1% high and 2% for 50 bond lengths, and 1% high and 13% for 53 coordination numbers. No formation energy or thermal conductivity was compared.", "properties": {"density": {"bar": "met", "least_change_taken_as_resolved": "12%"}, "Young's modulus": {"bar": "missed, with an error in a change of 21% (23% among films), against a bar of 11% and 64% for predicting no change", "least_change_taken_as_resolved": "26%"}, "refractive index": {"bar": "missed, with an error in a change of 4.1% among films, against a bar of 3.5% and 19% for predicting no change", "least_change_taken_as_resolved": "7%"}, "dielectric constant κ": {"bar": "missed, with an error in a change of 37% (45% among films), against a bar of 15% and 90% for predicting no change", "least_change_taken_as_resolved": "57%"}, "mean bond length": {"bar": "missed, with an error in a change of 2.7% among films, against a bar of 2% and 22% for predicting no change", "least_change_taken_as_resolved": "4%"}, "mean coordination number": {"bar": "missed, with an error in a change of 13% (15% among films), against a bar of 10% and 69% for predicting no change", "least_change_taken_as_resolved": "17%"}}}, "density_g_per_cm3": {"mean": 5.718, "standard_error": 0.039, "cells": 6}, "youngs_modulus_gpa": {"mean": 130.798, "standard_error": 6.784, "cells": 6}, "refractive_index": {"mean": 1.959, "standard_error": 0.007, "cells": 4}, "static_dielectric_constant": {"mean": 13.627, "standard_error": 0.585, "cells": 4}, "mean_coordination": {"mean": 5.255, "standard_error": 0.065, "cells": 6}, "mean_bond_length_angstrom": {"mean": 2.014, "standard_error": 0.004, "cells": 6}, "formation_energy_ev_per_atom": {"mean": -2.206, "standard_error": 0.01, "cells": 6}, "reuss_lower_bound_on_youngs_modulus_gpa": 122.923, "neighbours": {"Al": {"O": {"number": 4.746, "median_distance_angstrom": 1.822}}, "Ga": {"O": {"number": 4.703, "median_distance_angstrom": 1.907}}, "In": {"O": {"number": 5.614, "median_distance_angstrom": 2.154}}, "O": {"Al": {"number": 0.869, "median_distance_angstrom": 1.822}, "Ga": {"number": 0.475, "median_distance_angstrom": 1.907}, "In": {"number": 1.35, "median_distance_angstrom": 2.154}, "Sn": {"number": 0.623, "median_distance_angstrom": 2.063}}, "Sn": {"O": {"number": 5.846, "median_distance_angstrom": 2.063}}}, "notes_on_the_results": {"remarks": ["HSE06's highest filled and lowest empty levels at Γ, which may be a defect's, lie 3.10, 2.89, 2.68, 2.36 eV apart in the cells. It puts the six levels on each side of the gap 1.13 eV further apart, on average, than r²SCAN does.", "No Tauc gap is given, since the fitted line ends below the cells' lowest transitions.", "The cells' own indices are 1.941, 1.957, 1.970, 1.970, and those cells' mean density is 5.748 g/cm³."]}, "run_times": ["melt and quench on the learned potential PET-MAD-S 1.6 (with VASP's single points, to correct its pressure), 6 runs (98 to 101 atoms): 2,648 to 4,648 s each on 16 vCPUs (AMD EPYC).", "r²SCAN+rVV10 relaxation in VASP, 6 runs (98 to 101 atoms): 680 to 4,063 s each on 16 vCPUs (AMD EPYC, Intel Xeon).", "r²SCAN response to a field in VASP, 4 runs (98 to 101 atoms): 2,141 to 3,274 s each on 16 vCPUs (AMD EPYC).", "r²SCAN+rVV10 force constants in VASP, 4 runs (98 to 101 atoms): 1,571 to 1,778 s each on 16 vCPUs (AMD EPYC).", "r²SCAN+rVV10 elastic constants in VASP, 6 runs (98 to 101 atoms): 1,661 to 3,698 s each on 16 vCPUs (AMD EPYC, Intel Xeon).", "HSE06 levels in VASP, 4 runs (98 to 101 atoms): 292 to 411 s each on 16 vCPUs (AMD EPYC, Intel Xeon).", "r²SCAN optical spectrum in VASP, 4 runs (98 to 101 atoms): 1,092 to 1,837 s each on 16 vCPUs (AMD EPYC, Intel Xeon)."]}